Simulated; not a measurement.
{"formula": "YNi3Si", "space_group": "P4mm", "property": "relaxed structure and formation energy", "method": {"name": "r²SCAN", "program": "dft", "known_error": "On alloys and other crystals with few anions or none in our tests, it missed measured formation enthalpies by 0.05 eV per atom and volumes by 1.5% on average. Its competing phases and elements may have used any of our builds. Put on one zero, their energies agreed within 0.13 meV per atom in nine of ten, but about one magnetic run in fifty ended in another state."}, "notes": ["The hull is built from a list of measured and predicted phases of these elements, in the same method. Most of those were relaxed by a learned potential and then loosely by DFT, which in a few left the potential's cell as it was.", "In our tests the cohesive energies of 22 transition metals missed by 0.4 eV per atom on average, and a compound carries its elements' errors in proportion.", "The states at the Fermi level are averaged over about 0.1 eV.", "A label such as Ni1 counts that element's sites, in the structure's order.", "The formation energy is relative to hcp Y (ferromagnetic in r²SCAN, unlike the real metal; the moments lower that metal by about 40 meV per Y atom), ferromagnetic fcc Ni and diamond Si.", "Our list of phases has no other structure of this formula, so none was compared."], "values": {"formation_energy_eV_per_atom": -0.576, "energy_above_hull_meV_per_atom": 62, "cohesive_energy_eV_per_atom": 5.12, "band_gap_eV": 0.0, "states_at_fermi_level_per_eV_per_atom": 0.68, "unenhanced_sommerfeld_coefficient_mJ_per_K2_per_mol_of_atoms": 1.61, "density_g_per_cm3": 6.74, "volume_Å3_per_atom": 14.44, "magnetic_order": "none", "dimensions_of_bonding": 3, "is_polar": true, "nearest_neighbours_Å": {"Ni–Si": 2.23, "Y–Ni": 2.86}, "neighbours": {"Y": "12 Ni (4 at 2.86, 4 at 3.06 and 4 at 3.17 Å) and 4 Si at 3.02 Å", "Ni1": "1 Si at 2.23 Å, 4 Ni at 2.42 Å and 4 Y at 2.86 Å [1 more Si at 2.67 Å]", "Ni2": "2 Si at 2.26 Å, 6 Ni (2 at 2.42 and 4 at 2.72 Å) and 4 Y (2 at 3.06 and 2 at 3.17 Å)", "Si": "5 Ni (1 at 2.23 and 4 at 2.26 Å) and 4 Y at 3.02 Å [1 more Ni at 2.67 Å]"}, "shortest_distances_of_other_pairs_Å": {"Y–Y": 3.84, "Si–Si": 3.84}, "lowest_mixture_of_other_formulas": [{"formula": "YNi4Si", "space_group": "Cmmm", "share_of_atoms": 0.6, "formation_energy_eV_per_atom": -0.588, "structure_is_from": "the Materials Project"}, {"formula": "YNi2Si", "space_group": "Pnma", "share_of_atoms": 0.4, "formation_energy_eV_per_atom": -0.712, "structure_is_by_analogy": true}], "energy_above_that_mixture_meV_per_atom": 62}, "structure": {"cell": {"a": 3.84, "c": 4.896}, "sites": [["Y", "1a", 0, 0, 0], ["Ni", "1b", 0.5, 0.5, 0.1855], ["Ni", "2c", 0.5, 0, 0.4856], ["Si", "1b", 0.5, 0.5, 0.7301]], "relaxed_in": "r²SCAN", "before_relaxation": {"source": "a guess, made by putting other elements into a structure that a learned potential had relaxed, and scaling its cell", "space_group": "P4mm", "cell": {"a": 3.825, "c": 5.23}, "sites": [["Y", "1a", 0, 0, 0], ["Ni", "1b", 0.5, 0.5, 0.1412], ["Ni", "2c", 0.5, 0, 0.4959], ["Si", "1b", 0.5, 0.5, 0.729]]}}, "notes_on_the_results": {"notes": ["DFT reaches this structure both by itself and after a learned potential has taken the relaxation's first steps. No distortion of lower symmetry was looked for, except any that an order of spins or orbitals brings, so the crystal may be unstable against one.", "No lower state came from starting with parallel or opposed spins."]}, "run_times": {"relaxation_and_ground_state": ["The learned potential PET-OMat, first guess at the structure, which DFT may not use (5 atoms): 12 s on 4 vCPUs (AMD EPYC).", "r²SCAN single point, 13 runs: from 7 s (5 atoms, 567 k-points, light settings) to 31 s (10 atoms, 256 k-points, spin-polarised, light settings) on 4 vCPUs (AMD EPYC), summing to 3.0 min.", "r²SCAN single point (10 atoms, 250 k-points, spin-polarised, light settings): 15 s on 16 vCPUs (AMD EPYC).", "r²SCAN relaxation, 3 runs (5 atoms): from 7 s (192 k-points, 2 steps) to 15 s (490 k-points, 5 steps) on 4 vCPUs (AMD EPYC), summing to 31 s.", "r²SCAN single point with band energies (5 atoms, 588 k-points, bands at 278 k-points): 16 s on 4 vCPUs (AMD EPYC).", "Together these used 20 vCPU-minutes."]}}